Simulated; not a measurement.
{"formula": "CrNi4", "space_group": "I4/m", "property": "magnetocrystalline anisotropy and orbital moments", "method": {"name": "r²SCAN with spin–orbit coupling, in the projected form, by second variation, summed by tetrahedra", "program": "dft", "known_error": "On 20 ferromagnetic metals in our tests, given their measured structures and orders, it had the measured easy direction for 16 and the anisotropy constant within a factor of two for 10, but another order can reverse its sign. r²SCAN has no unique form for spins that can tilt. On 60 random magnets with small cells, in the DFT code but with smearing, older PAW data and coarser k-meshes, the spin–orbit part in its multicollinear form, which we trust less, differed from the projected form's by a median of 21%, and had the other sign for 6. In the projected form, second variation came within 10% of self-consistent runs for 56 of the 58 of those that had both."}, "notes": ["The anisotropy is for 0 K, and includes the dipolar energy. We haven't tested the orbital moments against measurements.", "The remaining notes are on the crystal's structure and ground state.", "r²SCAN puts the magnetic metals Cr, Fe and Co too low in energy beside many of their compounds, so one that has been made can seem unstable, most of all where that element is among its competing phases.", "r²SCAN can give a metal moments that are too large, or that the real one lacks, and can choose the wrong order."], "structure": {"cell": {"a": 5.565, "c": 3.491}, "sites": [["Cr", "2a", 0, 0, 0], ["Ni", "8h", 0.1982, 0.4007, 0]], "relaxed_in": "r²SCAN", "starting_structure": "a calculated one, made by putting other elements into a structure from the Materials Project or the Crystallography Open Database and relaxing it with the learned potential PET-OMat"}, "values": {"anisotropy_constant_MJ_per_m3": -0.52, "anisotropy_energy_meV_per_magnetic_atom": -0.17, "easy_plane_at_right_angles_to": "c", "direction_is_clear_of_the_k_point_error": true, "orbital_moments_μB": {"spins along c": {"Cr": 0.006, "Ni": 0.002}, "spins along a": {"Cr": 0.011, "Ni": -0.008}}}, "ground_state": {"method": "r²SCAN", "program": "dft", "energy_above_hull_meV_per_atom": 45, "magnetic_order": "antiferromagnetic"}, "notes_on_the_results": {"notes": ["In the calculated order, spins are parallel out to 3.49 Å, and opposed in all of the Cr–Cr pairs at 4.30 Å and in none at 5.57 Å. The real crystal's pattern can be another.", "Spin–orbit coupling is added to the collinear state by second variation. In r²SCAN the spin moments within atomic spheres are Cr ±2.37, Ni ±0.05 μB.", "The spins lie in the plane at right angles to c. Along c they cost 0.174 meV per magnetic atom more, so K = −0.52 MJ/m³, to within about 0.06 from the k-points and how they are summed.", "In meV per magnetic atom, the energy along a less that along c is made of −0.166 from spin–orbit coupling in second variation with smearing, −0.040 from removing the smearing and +0.032 from the dipolar fields between the atoms (without a sample's shape). Half the change in each element's spin–orbit energy is Cr +0.029, Ni −0.183. That splits what two elements cause together equally between them, and would add up to the first part if second order were exact.", "Orbital moments are means over a site's atoms, projected on orthogonalised (Löwdin) atomic orbitals, in second variation, and positive where parallel to the atom's spin.", "The dipolar part is summed over the spin density of the run without spin–orbit coupling. It leaves out each atom's field on itself, taking an atom to be all the points that lie nearest to it. With touching spheres as the atoms, it would be +0.031 meV per magnetic atom, in place of +0.032.", "In its projected form, r²SCAN sees the spin density only along the direction that is being tested, so a tilt of the spins away from that direction has no exchange field.", "The finest k-mesh has 11,664 points. The directions' energies are summed on it by tetrahedra, which have no smearing but converge more slowly with the k-mesh. The density, the spin and orbital moments and the elements' shares have a Gaussian smearing of 0.1 eV. The PAW data and the cutoff, of 528 eV, are the defaults of the DFT code."]}, "run_times": {"this_property": ["r²SCAN single point (10 atoms, 432 k-points, spin-polarised): 14 s on 8 vCPUs (Intel Xeon).", "NumPy and SciPy, dipolar sum over the spin density: 4 s on 8 vCPUs (Intel Xeon).", "r²SCAN single point with force-theorem magnetic anisotropy, continued from the converged state, 2 runs (10 atoms, 432 k-points, spin-polarised): 3.1 min (3,456-point k-mesh for the non-self-consistent bands) and 8.2 min (11,664-point k-mesh for the non-self-consistent bands) on 8 vCPUs (Intel Xeon).", "Together these used 94 vCPU-minutes."]}}